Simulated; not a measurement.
{"property": "how strain changes a hop's barrier", "host": "zircon-type HfSiO4", "formula": "HfSiO4", "defect": "an interstitial Ni", "symbol": "Ni_i", "method": "Plane-wave PAW DFT, in a supercell of 180 sites with one k-point away from Γ, Gaussian smearing of 0.01 eV and no symmetry, at 0 K and without vibrations, dispersion or spin–orbit coupling. The starts are the lowest form and the highest saddle of the lowest path for long-range travel that a search with elastic bands had found in r²SCAN, without strain and with an older build. r²SCAN relaxed the atoms to 0.005 eV/Å without strain, and to 0.01 at each strain of the series. The saddle, to twice those forces, came from a minimum-mode search that tested its curvature and order once but not its ends, and was mostly followed by relaxations across that mode and our own Newton steps along it. HSE06 and PBEsol each moved the atoms again, without strain. Each method has its own lattice and elastic constants, and its cutoff's middle is 570 eV in r²SCAN, 510 eV in HSE06 and 510 eV in PBEsol. Each relaxed cell was searched for lower electronic states, with an open shell's net spin held. A strained one starts from the unstrained structure and magnetic order, so another form may come lower under strain. Dipoles come from the stress less the perfect supercell's, averaged over the defect's own symmetry. Charged formation energies have Kumagai and Oba's correction, with r²SCAN's static permittivity and its slope in the strain. Their dipoles take the band edge's own slope, in place of the program's estimated offset. A barrier is a plain difference of energies.", "known_error": "This kind missed its check against measurements. The main methods missed five measured migration volumes, all small, by 93% of their mean size on average. Only one was in a host with a gap, germanium, where r²SCAN has the right sign but over twice the size. No saddle's anisotropy was checked. A migration volume can depend on the supercell's size, mostly in oxides and Ge. In r²SCAN a larger supercell changed 13 of 77 migration volumes by over 10% and 0.5 Å³, with a median of 19% among those. Ten of them were among the 32 in oxides, and two among the five in Ge.", "definitions": "Strain and stress are positive in tension. The conventional cell's a lies along x and its b in the plane of x and y, and tensors are listed as xx, yy, zz, yz, xz and xy. The elastic dipole is minus the formation energy's slope in the strain, with the atoms' chemical potentials fixed. The relaxation volume is that energy's slope in the pressure, where 1 Å³ is 6.24 meV/GPa. It's the crystal's change of volume at a fixed number of sites. An atom's listed neighbours are only its nearest, and may leave out bonds that are over about a tenth longer. A charged defect's values depend on where its electrons go, and have the Fermi level tied to the valence band's top unless they name the conduction band. Where a strain splits either edge, dipoles and slopes take its mean. The barrier is the saddle's energy over the lowest form's, which needn't lie beside it, and leaves out the defect's formation. The migration dipole is the saddle's less the mean over the lowest form's orientations, and a positive migration volume means that pressure raises the barrier. Under biaxial strain the crystal is a film on the named plane with a free face, and under uniaxial stress a bar along the named direction with free sides, both by linear elasticity. Slopes are for the printed orientation under each equivalent plane or direction. The series takes at each sign the one that lowers the energy most, as if the defect could turn, and does so for the form and the saddle separately, so it gives the easiest copy of this hop, which needn't be enough for long-range travel. The barrier's slopes hold only while a strain splits the lowest form's orientations by less than kT.", "notes": ["This charge needn't be the stable one at a given Fermi level.", "Without strain, one such path runs only along one line, or any equivalent one, and the search found none as low that spreads further.", "All the methods share a supercell and k-point that needn't have the host's symmetry. Where an unpaired electron has nearly equal orbitals to choose from, that can pick one or turn the dipole.", "At some strains the program doubted the state or energy of the saddle (changed_orbitals)."], "host_crystal": {"space_group": "I4_1/amd", "a_b_c_Å": {"r²SCAN": [6.581, 6.581, 5.971], "HSE06": [6.591, 6.591, 5.958], "PBEsol": [6.582, 6.582, 5.965]}, "volume_per_atom_Å3": {"r²SCAN": 10.78, "HSE06": 10.78, "PBEsol": 10.77}, "bulk_modulus_GPa": {"r²SCAN": 235, "HSE06": 231, "PBEsol": 226}, "elastic_constants_in_r²SCAN_GPa": {"C11": 448, "C12": 69, "C13": 156, "C33": 501, "C44": 117, "C66": 53}, "band_gap_eV": {"r²SCAN": 5.99, "HSE06": 7.24, "PBEsol": 5.37}, "gap_under_pressure_meV_per_GPa": {"r²SCAN": 24.8, "HSE06": 24.6, "PBEsol": 22.8}}, "lowest_form": {"charge": 2, "net_spin_μB": 2, "structure_in_r²SCAN": {"point_group_within_0.04_Å": "2", "in_words": "One Ni lies between the sites, with 6 O at 1.93 to 2.13 Å, 2 Si at 2.50 Å and 2 Hf at 2.73 Å. The largest moments, in μB, are 1.58 on Ni.", "nearest_atoms_Å": ["Ni 0.00 0.00 0.00", "O 1.88 -0.31 0.31", "O -1.88 -0.30 -0.31", "O -0.41 1.65 1.14", "O 0.40 1.65 -1.14", "O 0.38 -1.39 -1.57", "O -0.38 -1.39 1.57", "Si -1.78 -1.59 0.74", "Si 1.78 -1.60 -0.74", "Hf -1.79 1.89 -0.80", "Hf 1.79 1.89 0.80"]}, "Bader_charges_and_volumes_in_r²SCAN": "Ni +1.20 e and 8.0 Å³; the perfect host's Hf +2.81 e and 9.4 Å³; the perfect host's O -1.53 e and 13.1 Å³; the perfect host's Si +3.32 e and 2.8 Å³", "elastic_dipole_eV": {"r²SCAN": [16.6, 7.8, 6.7, 0.0, -1.2, 0.0], "HSE06": [16.7, 7.9, 7.0, 0.0, -1.2, 0.0], "PBEsol": [14.7, 6.7, 6.6, 0.0, -1.4, 0.0]}, "relaxation_volume_Å3": {"r²SCAN": 7.5, "HSE06": 7.7, "PBEsol": 6.9}, "relaxation_volume_with_the_Fermi_level_at_the_conduction_band_Å3": {"r²SCAN": 15.4, "HSE06": 15.6, "PBEsol": 14.2}}, "saddle": {"charge": 2, "net_spin_μB": 2, "structure_in_r²SCAN": {"point_group_within_0.04_Å": "2", "in_words": "One Ni lies between the sites, with 4 O at 1.90 to 1.96 Å, 1 Si at 2.49 Å and 1 Hf at 2.61 Å. The largest moments, in μB, are 1.58 on Ni.", "nearest_atoms_Å": ["Ni 0.00 0.00 0.00", "O 0.48 1.78 -0.46", "O -1.78 -0.48 0.45", "O 1.64 -0.43 0.99", "O 0.42 -1.63 -0.99", "Si 1.76 -1.76 0.00", "Hf -1.85 1.85 0.00"]}, "Bader_charges_and_volumes_in_r²SCAN": "Ni +1.19 e and 8.5 Å³", "elastic_dipole_eV": {"r²SCAN": [16.7, 16.7, 6.4, -1.8, -1.8, 1.1], "HSE06": [16.8, 16.8, 6.6, -1.7, -1.7, 1.1], "PBEsol": [14.5, 14.5, 6.4, -1.7, -1.7, 1.1]}, "relaxation_volume_Å3": {"r²SCAN": 9.8, "HSE06": 10.1, "PBEsol": 9.0}, "relaxation_volume_with_the_Fermi_level_at_the_conduction_band_Å3": {"r²SCAN": 17.7, "HSE06": 18.0, "PBEsol": 16.3}}, "hop": {"largest_moves_between_its_ends": "Ni by (0.1, 0.1, -1.5) Å", "barrier_eV": {"r²SCAN": 0.8, "HSE06": 0.76, "PBEsol": 0.69}, "migration_dipole_eV": {"r²SCAN": [4.5, 4.5, -0.4, -1.8, -1.8, 1.1], "HSE06": [4.5, 4.5, -0.4, -1.7, -1.7, 1.1], "PBEsol": [3.8, 3.8, -0.2, -1.7, -1.7, 1.1]}, "migration_volume_Å3": {"r²SCAN": 2.3, "HSE06": 2.4, "PBEsol": 2.0}, "slopes_of_the_barrier": {"meV_per_%_of_biaxial_strain": {"(0 0 1)": {"r²SCAN": -91, "HSE06": -93, "PBEsol": -78}}, "meV_per_%_of_strain_under_uniaxial_stress": {"[1 0 0], [0 1 0]": {"r²SCAN": -43, "HSE06": -44, "PBEsol": -37}}}, "classical_rates_with_an_assumed_prefactor_of_1e13_per_s": {"at_400_°C": {"log10_of_hops_per_s": {"r²SCAN": 7.0, "HSE06": 7.3, "PBEsol": 7.8}, "factor_at_1_GPa_of_pressure": {"r²SCAN": 0.78, "HSE06": 0.77, "PBEsol": 0.8}, "range_of_the_methods_in_decades": 0.8}}}, "agreement_of_the_methods": "Each of the defect's volumes and slopes has 3 methods. Of the 7 that aren't close to zero, they agree on every sign, and their range is a median 12% of the largest size.", "series_in_r²SCAN": {"hydrostatic_pressure": {"volume_change_%": [-1.5, 0.0, 1.5], "pressure_GPa": [3.67, 0.0, -3.39], "lowest_form": {"mean_distance_from_Ni_to_its_6_nearest_O_Å": [2.027, 2.034, 2.042]}, "saddle": {"mean_distance_from_Ni_to_its_4_nearest_O_Å": [1.925, 1.93, 1.935]}, "barrier_eV": [0.846, 0.796, 0.745]}, "biaxial_strain_on_(0 0 1)": {"strain_%": [-2.0, -1.0, 0.0, 1.0, 2.0], "stress_GPa": [-9.27, -4.41, 0.0, 3.98, 7.53], "volume_change_per_unit_strain": 1.38, "lowest_form": {"mean_distance_from_Ni_to_its_6_nearest_O_Å": [2.016, 2.025, 2.034, 2.044, 2.054]}, "saddle": {"mean_distance_from_Ni_to_its_4_nearest_O_Å": [1.914, 1.921, 1.93, 1.939, 1.951]}, "barrier_eV": [0.974, 0.886, 0.796, 0.702, 0.6]}, "uniaxial_stress_along_[1 0 0]_unless_another_is_named": {"strain_%": [-1.0, 0.0, 1.0], "stress_GPa": [-4.13, 0.0, 3.83], "volume_change_per_unit_strain": 0.65, "lowest_form": {"direction": ["[0 1 0]", null, "[1 0 0]"], "mean_distance_from_Ni_to_its_6_nearest_O_Å": [2.029, 2.034, 2.038]}, "saddle": {"mean_distance_from_Ni_to_its_4_nearest_O_Å": [1.926, 1.93, 1.934]}, "barrier_eV": [0.884, 0.796, 0.795]}}, "run_times": ["r²SCAN relaxation and search for lower states of the perfect supercell, in the DFT code (180 atoms): 201 s on 16 vCPUs (AMD EPYC).", "r²SCAN relaxation and search for lower states, in the DFT code (181 atoms): 327 s on 16 vCPUs (AMD EPYC 9755).", "r²SCAN relaxations and searches for lower states under strain of the perfect supercell, in the DFT code, 4 runs (180 atoms): 239 to 641 s each on 16 vCPUs (AMD EPYC).", "r²SCAN relaxations and searches for lower states under strain, in the DFT code (181 atoms): 5,996 s on 16 vCPUs (Intel Xeon).", "r²SCAN saddle search and search for lower states, in the DFT code (181 atoms): 3,029 s on 16 vCPUs (AMD EPYC 9755).", "r²SCAN saddle searches and searches for lower states under strain, in the DFT code (181 atoms): 9,586 s on 16 vCPUs (AMD EPYC 9755).", "HSE06 relaxation and search for lower states of the perfect supercell, in the DFT code (180 atoms): 38 s on one H200.", "HSE06 relaxation and search for lower states, in the DFT code (181 atoms): 37 s on one H100.", "HSE06 saddle search and search for lower states, in the DFT code (181 atoms): 63 s on one H100.", "PBEsol relaxation and search for lower states of the perfect supercell, in the DFT code (180 atoms): 111 s on 8 vCPUs (AMD EPYC).", "PBEsol relaxation and search for lower states, in the DFT code (181 atoms): 394 s on 8 vCPUs (AMD EPYC 9755).", "PBEsol saddle search and search for lower states, in the DFT code (181 atoms): 583 s on 8 vCPUs (AMD EPYC 9755)."]}